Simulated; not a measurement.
{"fragment": "CHCHCHC(CH)CHC", "formula": "C7H5", "covered_by": "CN*, 2 in the cell, or 2.0 a nm²", "face": "Ru(0001)", "about": "Part of a network of reactions for the thermal atomic layer deposition of Ru on itself. The slab was cut from the crystal at rev-vdW-DF2's lattice (a = 2.711, c = 4.276 Å), and is 6.4 Å thick, with its lowest 50% of atoms held. In rev-vdW-DF2's tests of this slab with Cl, CO and an adatom, a finer k-mesh than the energies' moved an energy of adsorption by up to 0.01 eV (0.5%), a wider cell (where the site was the same) by 0.01 eV (0.6%), and more held layers by 0.07 eV (3.3%), where the percentages are of those energies' mean size.", "method": "Plane-wave PAW DFT in our DFT code. rev-vdW-DF2 made the structures and vibrations, from starts that learned potentials proposed, and r²SCAN+rVV10, optB88-vdW and RPBE are single points on those structures. optB88-vdW is close kin to rev-vdW-DF2, so their agreement shows little. RPBE has no dispersion, so it binds large fragments too weakly, to the slab and to each other. A star marks what is adsorbed. Energies are electronic, with no zero-point energy unless they say so. PET-MAD ran with D3 dispersion. The slab is Ru64, with its lowest 32 atoms held, in a cell of 1.02 nm² by 22.5 Å, with a dipole correction. Its k-mesh is 2×2 shifted for structures and 3×3 shifted for energies, which are extrapolated from a Gaussian smearing of 0.2 eV. Each energy had a search for lower electronic states. rev-vdW-DF2's also tested for a magnet, and the other methods have spin only where it found one. In a bond or a structure the slab's atoms are marked (s) and the layer's (l), and z is from the slab's highest atom under the layer alone. Atoms count as bonded within 1.22 times the sum of their covalent radii plus 0.1 Å, and hollows of different stacking aren't told apart. Wavenumbers are with the slab held still, so by the reduced mass the stretch of a bond to one of its atoms is too low, by up to about half where that atom is much the lighter. The layer is held still too, so the stretch of a heavy atom's bond to one of its light atoms can be several times too low. The layer's copies are spectators, and whatever the equation names is added to them. Every structure has that same count, which stay whole on the slab but are arranged anew, and its energy is taken against the layer alone, as its own search arranged it, which needn't be the lowest way. What is added can squeeze the spectators into the rest of a small cell, which can cost more than on a wide face at this coverage. Only a metal atom that is added, bare or in a complex, may bond to spectators, and not if one of its ligands is their like. Any other bond to one counts as another species, and so as another step. Whether such a layer would form, or last at a process's temperature, isn't tested here.", "the_layer_alone_in_rev-vdW-DF2": {"copies_by_their_bonds": {"C to 3 Ru; N to 2 Ru": 2}}, "known_errors": ["Against 9 binding energies of H, O and small molecules on Ru, Rh and Ir, derived from measurements, the mean absolute error was 0.33 eV (29% of the mean size) in rev-vdW-DF2, 0.49 (43%) in r²SCAN+rVV10, 0.33 (29%) in optB88-vdW and 0.29 (25%) in RPBE. In rev-vdW-DF2, all of them were too strong. RPBE's error is mostly that of NH₃ and two alkanes, which it binds too weakly or not at all. In rev-vdW-DF2, 7 differences between them of over 0.2 eV (0.61 on average) were 25% off, and 100% had the right sign. So rev-vdW-DF2 missed our pass mark (0.2 eV and 25%, with differences under 50% off and 85% right in sign). Trends between faces are barely tested. No measured case had a halogen, a precursor or a large ligand, or was on Mo or a compound.", "That check is of clean faces. Among spectators only two values were checked, water's binding among O on Ru and CO's barrier to burning among O on Rh (with 0.44 of a layer, against the measured 0.5), and the mean absolute error was 0.18 eV (20% of the mean size) in rev-vdW-DF2, 0.33 (37%) in r²SCAN+rVV10, 0.18 (21%) in optB88-vdW and 0.27 (30%) in RPBE. These are too few for a pass.", "A lower arrangement may exist. A fragment that is no step's reactant has seldom had such a start.", "Of 161 random states and tops on covered faces, a search twice as long from another seed found one lower by over 0.1 eV for 29 (18%), by 1.12 eV at most, and only a higher one for 25. It found one for 1 of the 2 that had none.", "In 14 random cases with no spin in the narrower cells, VASP's r²SCAN+rVV10 gave the saddles' heights over their two ends within 0.008 eV of this program's on average (1.0% of their mean size), and 0.04 eV at worst."], "search": "The learned potential PET-MAD relaxed 56 starts, and then 32 changes to the lowest. Some were set aside, as it broke up (8 starts); it bonded to a spectator (4 starts). Another learned potential relaxed the lowest again. DFT relaxed 5 of the proposed structures.", "reaction": "7 CH4(g) → CHCHCHC(CH)CHC* + 11.5 H2(g)", "its_energy_eV": {"covered": {"rev-vdW-DF2": 5.99, "r²SCAN+rVV10": 6.69, "optB88-vdW": 6.32, "RPBE": 8.87, "range": "2.88 eV, 41% of their mean size (0.70 eV without RPBE)", "signs": "agree"}, "clean": {"rev-vdW-DF2": 5.84, "r²SCAN+rVV10": 6.51, "optB88-vdW": 6.21, "RPBE": 8.66}}, "rise_from_the_clean_face_eV": {"rev-vdW-DF2": 0.14, "r²SCAN+rVV10": 0.18, "optB88-vdW": 0.11, "RPBE": 0.21, "range": "0.10 eV, 62% of their mean size (0.07 eV without RPBE)", "signs": "agree"}, "in_rev-vdW-DF2": {"bonded": "C to 3 Ru (×3); C to 1 Ru (×4); H to 1 Ru", "bonded_on_the_clean_face": "C to 3 Ru (×3); C to 1 Ru (×4); H to 1 Ru", "bonds_to_the_slab_Å": {"C1–Ru(s)": [1.96, 2.03, 2.1], "C2–Ru(s)": [2.21], "C4–Ru(s)": [2.23], "C5–Ru(s)": [2.04, 2.14, 2.27], "C7–Ru(s)": [2.23], "C9–Ru(s)": [2.24], "C11–Ru(s)": [2.06, 2.18, 2.2], "H12–Ru(s)": [1.99]}, "own_bonds_Å": {"C1–C2": 1.43, "C2–C4": 1.46, "C4–C5": 1.48, "C4–C7": 1.43, "C7–C9": 1.48, "C9–C11": 1.43, "C11–H12": 1.16}, "bader_charge_e": -1.31, "bader_charges_e": {"C1": -0.47, "C2": -0.09, "C4": -0.04, "C5": -0.4, "C7": -0.09, "C9": -0.08, "C11": -0.42}, "work_function_eV": {"the_layer_alone": 5.67, "with_it": 4.94}, "wavenumbers_cm-1": "191 245 274 329 360 389 415 444 455 495 503 525 550 582 652 684 702 737 769 815 860 983 1034 1101 1123 1145 1194 1257 1276 1312 1386 2399 2673 3003 3021 3058", "to_the_nearest_spectators_Å": ["H8–N(l) 3.24", "C5–N(l) 4.32"], "structure_Å": "C1 0.00 0.00 1.23; C2 -1.16 -0.17 2.05; H3 -1.30 -0.98 2.77; C4 -1.98 1.04 2.07; C5 -1.35 2.23 1.47; H6 -1.43 3.21 2.04; C7 -3.41 1.11 2.19; H8 -3.85 2.04 2.56; C9 -4.28 -0.08 2.12; H10 -4.17 -0.89 2.85; C11 -5.52 0.12 1.43; H12 -6.42 -0.46 1.86; Ru(s) -1.47 -0.78 -0.05; Ru(s) 1.33 -0.79 0.02; Ru(s) -0.03 1.63 0.03; Ru(s) -2.83 1.57 0.09; Ru(s) -1.40 3.93 -0.04; Ru(s) -4.14 -0.79 0.00; Ru(s) -6.88 -0.79 -0.05; Ru(s) -5.52 1.58 -0.03; N(l) -4.84 5.06 1.94; N(l) 2.66 3.80 1.86"}, "run_times": ["a search for a fragment's layers with the learned potential PET-MAD (92 atoms): 2,597 s on 16 vCPUs (AMD EPYC).", "anneals by molecular dynamics, and relaxations with a learned potential, and not DFT (68 atoms): 94 s on one shared H100.", "relaxations with a learned potential, and not DFT, 2 runs (68 to 80 atoms): 1 to 2 s each on one shared H100.", "rev-vdW-DF2 relaxation of a slab in our DFT code, 9 runs (68 to 80 atoms): 43 to 298 s each on 16 vCPUs (AMD EPYC, Intel Xeon).", "rev-vdW-DF2 single point on a slab in our DFT code, with a search for lower electronic states, 3 runs (68 to 80 atoms): 35 to 329 s each on 16 vCPUs (AMD EPYC, Intel Xeon).", "a search for a fragment's poses with the learned potential PET-MAD (76 atoms): 210 s on 16 vCPUs (AMD EPYC).", "a search for a fragment's poses among spectators with the learned potential PET-MAD (80 atoms): 460 s on 16 vCPUs (Intel Xeon).", "r²SCAN+rVV10 single point on a slab in our DFT code, with a search for lower electronic states, 2 runs (68 to 80 atoms): 127 to 171 s each on 16 vCPUs (AMD EPYC).", "optB88-vdW single point on a slab in our DFT code, with a search for lower electronic states, 2 runs (68 to 80 atoms): 48 to 64 s each on 16 vCPUs (AMD EPYC, Intel Xeon).", "RPBE single point on a slab in our DFT code, with a search for lower electronic states, 2 runs (68 to 80 atoms): 33 to 41 s each on 16 vCPUs (AMD EPYC).", "rev-vdW-DF2 force constants of an adsorbate by finite differences in our DFT code, 2 runs (80 atoms): 567 to 735 s each on 16 vCPUs (AMD EPYC, Intel Xeon)."]}